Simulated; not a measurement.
{"material": "amorphous Sb₂₅Ge₁₅Te₃₁Se₂₉", "family": "selector and phase-change alloys", "design": {"base": "Sb", "second": "Te", "second_percent": 31, "third": "Se", "third_percent": 29, "fourth": "Ge", "fourth_percent": 15}, "nominal_atomic_percent": {"Ge": 15.0, "Sb": 25.0, "Se": 29.0, "Te": 31.0}, "method": "One cell of this glass, which learned potentials quenched from the melt and DFT then relaxed. One cell's values scatter about the glass's. The melts were cooled under a load, which was chosen to bring six trial glasses near their measured densities. So fast a quench leaves more disorder than a real glass has, and the composition may really crystallise or unmix. VASP then calculated the cells in r²SCAN+rVV10 at one k-point, without spin. A cell counts as relaxed if no force is over 0.15 eV/Å. A learned potential proposes how the ions follow a strain or a field, and directions in which it slides are pinned. That can leave one cell's modulus a fifth too high. The moduli are Voigt's averages, an upper bound. Neighbours are counted within 0.4 Å of the sum of their covalent radii but not across four-membered rings, and their means are over the atoms. The mean bond length averages each kind of bond's median. The formation energy is from the elements' crystals and molecules, whose runs had their own cutoff and k-meshes, with no correction. The electrons' responses are plain r²SCAN's. The spectrum is of independent electrons on a finer mesh, with the empty bands raised by HSE06's shift. Tauc's line is fitted where α is 100,000 to 400,000 per cm. The index is at 1550 nm, from that spectrum alone. The index leaves out the defects' absorption, below the Tauc gap or under 0.25 eV in r²SCAN. A nearly gapless cell's index can be a fifth from the others'.", "check_against_measurements": {"summary": "Against measurements on chalcogenide films and glasses, this method's mean error, and its root-mean-square error in a change, were: density 3% low and 4% (32 cases, and 1 with no value); Young's modulus 14% low and 20% (32 cases); index 7% high and 11% (18 cases); dielectric constant κ 4% high and 24% (8 cases, and 2 with no value); Tauc gap 22% low and 29% (27 cases). Over amorphous materials of all sorts, they were 1% high and 2% for 50 bond lengths, and 1% high and 13% for 53 coordination numbers. Between like materials the Tauc gap did no better than predicting no change. There were too few cases to judge dielectric constant κ. No formation energy or thermal conductivity was compared.", "properties": {"density": {"bar": "met", "least_change_taken_as_resolved": "10%"}, "Young's modulus": {"bar": "missed, with an error in a change of 20%, against a bar of 13% and 44% for predicting no change", "least_change_taken_as_resolved": "22%"}, "refractive index": {"bar": "missed, with an error in a change of 11%, against a bar of 3.5% and 22% for predicting no change", "least_change_taken_as_resolved": "13%"}, "mean bond length": {"bar": "missed, with an error in a change of 2.7% among films, against a bar of 2% and 22% for predicting no change", "least_change_taken_as_resolved": "4%"}, "mean coordination number": {"bar": "missed, with an error in a change of 13% (15% among films), against a bar of 10% and 69% for predicting no change", "least_change_taken_as_resolved": "17%"}}, "failed": {"Tauc gap, between like materials": "an error in a change of 29%, against a bar of 9% and 24% for predicting no change"}}, "atoms_in_the_cell": {"Ge": 15, "Sb": 24, "Se": 28, "Te": 30}, "density_g_per_cm3": 5.397, "youngs_modulus_gpa": 22.734, "mean_coordination": 2.68, "mean_bond_length_angstrom": 2.694, "formation_energy_ev_per_atom": -0.087, "refractive_index": 4.068, "tauc_gap_ev": 0.885, "bulk_modulus_gpa": 18.235, "shear_modulus_gpa": 8.797, "hse06_gap_between_levels_at_gamma_ev": 0.32, "failures": ["It gave no response to a field. Its gap in r²SCAN is under 0.25 eV, which is too narrow for a finite field."], "structure_from_the_learned_potential": {"cubic_cell_side_angstrom": 14.471, "positions_angstrom": {"Ge": [[9.441, 6.295, 14.347], [3.196, 7.728, 3.98], [5.229, 14.436, 9.646], [3.506, 9.767, 0.592], [5.998, 8.663, 7.423], [0.356, 2.691, 13.562], [5.768, 12.145, 13.089], [7.888, 13.503, 13.044], [7.948, 2.896, 6.887], [9.782, 12.472, 14.331], [11.559, 7.26, 9.753], [6.635, 2.18, 12.39], [7.9, 5.424, 6.58], [12.749, 1.698, 10.789], [7.561, 0.827, 3.74]], "Sb": [[10.953, 8.054, 6.262], [3.09, 11.851, 7.312], [2.727, 6.172, 7.755], [8.873, 2.275, 10.805], [13.569, 10.772, 0.431], [7.986, 3.802, 1.481], [5.477, 6.711, 0.749], [13.451, 4.323, 10.203], [1.934, 13.226, 13.684], [7.695, 5.553, 9.297], [2.274, 12.268, 3.449], [3.372, 4.38, 12.442], [0.01, 9.009, 8.636], [9.914, 11.095, 8.704], [12.677, 4.74, 1.497], [4.158, 0.669, 5.456], [0.715, 4.307, 4.033], [3.987, 10.115, 10.688], [0.222, 0.182, 6.447], [10.343, 9.083, 2.745], [5.758, 4.126, 4.059], [9.391, 9.245, 12.784], [10.838, 14.451, 7.207], [10.524, 13.764, 2.083]], "Se": [[0.317, 0.994, 11.904], [4.062, 12.695, 11.414], [11.012, 5.34, 10.983], [13.373, 2.268, 0.895], [14.438, 4.818, 12.58], [4.53, 1.315, 11.643], [12.401, 8.065, 4.105], [7.847, 7.112, 12.82], [0.501, 5.82, 1.786], [2.569, 2.81, 14.387], [1.14, 10.846, 13.09], [2.997, 0.037, 7.996], [8.157, 13.135, 2.962], [12.584, 4.044, 3.995], [6.223, 6.49, 5.329], [12.986, 8.841, 10.805], [1.583, 7.201, 9.841], [7.314, 0.664, 6.14], [8.692, 6.291, 2.14], [5.929, 4.343, 13.085], [12.715, 6.635, 7.778], [9.961, 5.675, 5.525], [9.74, 3.977, 14.0], [11.246, 7.808, 14.041], [7.267, 0.909, 14.351], [6.006, 9.885, 12.591], [11.016, 1.408, 12.345], [12.37, 0.256, 5.136]], "Te": [[9.217, 8.356, 9.203], [3.986, 3.511, 6.099], [0.641, 11.658, 5.668], [1.714, 3.374, 8.828], [5.832, 11.09, 8.777], [6.405, 2.901, 9.009], [4.829, 12.086, 4.748], [5.343, 7.022, 9.554], [8.298, 10.464, 0.671], [11.739, 11.742, 12.826], [3.268, 7.086, 13.457], [3.765, 5.115, 2.393], [8.353, 9.324, 4.878], [0.858, 6.682, 5.531], [8.556, 11.678, 6.259], [11.814, 11.451, 3.107], [3.448, 8.878, 6.567], [14.381, 13.287, 1.317], [12.868, 14.08, 9.162], [5.254, 1.36, 2.699], [1.582, 9.478, 2.533], [4.315, 12.509, 0.833], [9.505, 2.524, 3.476], [8.207, 14.004, 10.477], [10.446, 2.748, 7.692], [5.409, 9.0, 2.415], [1.333, 11.415, 9.633], [12.224, 10.885, 7.248], [14.233, 3.078, 6.928], [1.687, 0.802, 3.995]]}}, "structure_relaxed_by_dft": {"cubic_cell_side_angstrom": 14.569, "positions_angstrom": {"Ge": [[9.463, 6.371, 14.384], [3.327, 7.752, 3.977], [5.326, 14.324, 9.762], [3.614, 9.8, 0.579], [6.052, 8.592, 7.464], [0.345, 2.71, 13.68], [5.842, 12.233, 13.197], [7.961, 13.623, 13.192], [8.032, 2.946, 6.909], [9.881, 12.59, 14.465], [11.7, 7.326, 9.845], [6.677, 2.202, 12.382], [7.99, 5.485, 6.599], [12.795, 1.684, 10.932], [7.636, 0.876, 3.765]], "Sb": [[11.121, 8.138, 6.344], [3.05, 11.944, 7.346], [2.735, 6.189, 7.72], [8.97, 2.239, 10.873], [13.622, 10.795, 0.471], [8.005, 3.878, 1.456], [5.517, 6.644, 0.712], [13.489, 4.293, 10.294], [1.89, 13.289, 13.895], [7.76, 5.561, 9.341], [2.317, 12.28, 3.447], [3.337, 4.411, 12.506], [0.079, 9.057, 8.673], [10.084, 11.2, 8.804], [12.697, 4.739, 1.591], [4.149, 0.644, 5.453], [0.724, 4.369, 4.059], [3.967, 10.174, 10.806], [0.194, 0.199, 6.429], [10.363, 9.153, 2.864], [5.774, 4.171, 4.089], [9.345, 9.396, 12.884], [10.954, 0.02, 7.305], [10.631, 13.896, 2.118]], "Se": [[0.246, 0.968, 12.059], [4.085, 12.764, 11.533], [11.185, 5.378, 11.101], [13.473, 2.281, 0.927], [0.02, 4.824, 12.633], [4.607, 1.298, 11.615], [12.513, 8.18, 4.153], [7.812, 7.252, 12.953], [0.405, 5.865, 1.817], [2.597, 2.8, 14.451], [1.158, 10.904, 13.277], [2.947, 0.014, 7.944], [8.249, 13.292, 2.98], [12.689, 4.069, 4.089], [6.164, 6.513, 5.5], [13.161, 8.933, 10.846], [1.689, 7.259, 9.827], [7.379, 0.717, 6.154], [8.789, 6.324, 2.106], [5.936, 4.373, 13.04], [12.826, 6.656, 7.859], [9.985, 5.872, 5.449], [9.701, 4.043, 13.999], [11.24, 7.907, 14.026], [7.301, 0.989, 14.403], [6.08, 9.984, 12.641], [11.01, 1.312, 12.444], [12.407, 0.231, 5.168]], "Te": [[9.342, 8.434, 9.311], [4.023, 3.494, 6.155], [0.619, 11.736, 5.631], [1.798, 3.437, 8.778], [5.764, 11.075, 8.817], [6.438, 3.01, 9.013], [4.83, 12.204, 4.849], [5.359, 6.971, 9.598], [8.39, 10.597, 0.748], [11.827, 11.764, 12.952], [3.294, 7.123, 13.559], [3.728, 5.163, 2.423], [8.403, 9.468, 5.064], [0.873, 6.801, 5.525], [8.558, 11.816, 6.462], [11.858, 11.539, 3.16], [3.521, 8.951, 6.582], [14.421, 13.326, 1.382], [13.005, 14.204, 9.243], [5.296, 1.388, 2.755], [1.695, 9.453, 2.541], [4.357, 12.552, 0.874], [9.562, 2.586, 3.451], [8.183, 14.061, 10.564], [10.576, 2.813, 7.698], [5.534, 8.963, 2.332], [1.331, 11.502, 9.701], [12.366, 10.99, 7.321], [14.316, 3.114, 6.966], [1.683, 0.784, 3.961]]}}, "run_times": ["melt and quench on a learned NEP in LAMMPS, and an anneal on PET-MAD-S 1.6, 6 runs (97 to 103 atoms): 849 to 1,201 s each on 4 vCPUs (AMD EPYC, Intel Xeon).", "r²SCAN+rVV10 relaxation in VASP, 6 runs (97 to 103 atoms): 478 to 1,505 s each on 16 vCPUs (AMD EPYC, Intel Xeon).", "r²SCAN response to a field in VASP, with no result, 2 runs: 96 to 10,963 s each on 16 vCPUs (AMD EPYC).", "r²SCAN+rVV10 elastic constants in VASP, 6 runs (97 to 103 atoms): 712 to 1,357 s each on 16 vCPUs (AMD EPYC, Intel Xeon).", "HSE06 levels in VASP, 4 runs (97 to 103 atoms): 178 to 321 s each on 16 vCPUs (AMD EPYC, Intel Xeon).", "r²SCAN optical spectrum in VASP, 4 runs (97 to 103 atoms): 450 to 929 s each on 16 vCPUs (AMD EPYC, Intel Xeon).", "r²SCAN response to a field in VASP, 2 runs (103 atoms): 1,842 to 4,218 s each on 16 vCPUs (AMD EPYC, Intel Xeon).", "r²SCAN+rVV10 force constants in VASP, 2 runs (103 atoms): 584 to 951 s each on 16 vCPUs (AMD EPYC, Intel Xeon)."]}